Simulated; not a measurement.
{"formula": "AcPt2Si2", "space_group": "P4/nmm", "property": "orbital make-up of the electronic states", "method": {"name": "r²SCAN, with Löwdin's projections of the states", "program": "our DFT code", "known_error": "In our tests on 61 crystals, our DFT code and VASP agreed within 0.05 eV on a centre and 1 point on a share nine times in ten, but another choice of orbitals often changes a share by 10 to 60% of itself, and typically moves a centre by 0.1 eV, or by 0.3 for an early metal's d and 0.7 for a metal's p."}, "notes": ["Our DFT code projects the states on free atoms' orbitals, made orthogonal by Löwdin's method, and our own script averages over energy, so counts and shares are approximate.", "A shell's centre is the mean energy of the middle 80% of its filled states, over all its element's atoms, and its marks are the means around their 10% and 90% points. Its count includes its share of the bonds, so a formally empty shell has one too.", "Energies are from the Fermi level, and states are counted down to −12 eV, or −17 for Ac 6d and Si 3p. A shell may have gaps between its marks, so its centre is a mean and needn't be a level. Weight in a distant band can pull a mark far out, and the centre too.", "Densities of states are of both spins, and are converged to about 5%, except beside narrow peaks and in dips. Those at the Fermi level are averaged over about 0.1 eV, so beside a steep edge they take in its tail.", "The rest of the states lies in shells that aren't named, such as most elements' outer s, or in no orbital, as between the atoms. Most metals' empty p shells aren't projected on, so their neighbours' counts and shares take in part of that weight.", "The d shell of Ac is wide enough to take in part of the neighbours' states, so its weight in the filled states and at the Fermi level can be too high.", "The f shell of Ac is empty in the free atom, so its count is mixed in from other states, and its weight in the filled states and at the Fermi level depends much on the projection.", "These states are calculated without spin–orbit coupling, which would split Pt 5d."], "values": {"filled_shells": {"Ac 6d": {"electrons_per_atom": 2.4, "centre_eV": -3.45, "lower_mark_eV": -9.1, "upper_mark_eV": -0.4}, "Ac 5f": {"electrons_per_atom": 0.5, "centre_eV": -3.76, "lower_mark_eV": -8.6, "upper_mark_eV": -0.6}, "Pt 5d": {"electrons_per_atom": 8.9, "centre_eV": -4.1, "lower_mark_eV": -6.0, "upper_mark_eV": -2.0}, "Si 3p": {"electrons_per_atom": 2.7, "centre_eV": -3.87, "lower_mark_eV": -7.8, "upper_mark_eV": -0.6}}, "states_at_the_fermi_level_per_eV_per_atom": 0.51, "mean_states_per_eV_per_atom_in_ranges_from_the_fermi_level": {"−1.5 to 0 eV": 0.51, "−0.3 to 0 eV": 0.46, "0 to 0.3 eV": 0.48, "0 to 1.5 eV": 0.33}, "shares_at_the_fermi_level_percent": {"Si 3p": 33, "Ac 6d": 27, "Pt 5d": 26, "Ac 5f": 5, "the rest": 10}, "states_at_the_fermi_level_per_eV_per_atom_of_its_element": {"Ac 6d": 0.68, "Ac 5f": 0.12, "Pt 5d": 0.32, "Si 3p": 0.41}}, "structure": {"origin_choice": 2, "cell": {"a": 4.38, "c": 10.011}, "sites": [["Ac", "2c", 0.25, 0.25, 0.2555], ["Pt", "2a", 0.75, 0.25, 0], ["Pt", "2c", 0.25, 0.25, 0.6174], ["Si", "2b", 0.75, 0.25, 0.5], ["Si", "2c", 0.25, 0.25, 0.8755]], "relaxed_in": "r²SCAN", "starting_structure": "a calculated one from the Alexandria database"}, "ground_state": {"method": "r²SCAN", "program": "our DFT code", "energy_above_hull_meV_per_atom": 0, "magnetic_order": "none"}, "notes_on_the_results": {"notes": ["Within 1.5 eV of the Fermi level the density of states, per eV and atom and averaged over about 0.1 eV, is highest (0.75) at −0.80 eV. It stays above half of that from −2.08 to +0.38 eV, which reaches beyond those 1.5 eV. Within 1.5 eV of the Fermi level it is lowest (0.18) at the upper end of that range."]}, "run_times": {"this_property": ["Our DFT code, r²SCAN single point with density of states (10 atoms, 256 k-points, 1,575-point k-mesh for the density of states): 31 s on 16 vCPUs (Intel Xeon)."]}}